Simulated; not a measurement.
{"series": "recombinative desorption, as the site changes (reaction: F* + H* → HF(g); crystal: Ge; face: (110); cover of the other sites: H)", "what_changes": "the site", "about": "These values are gathered from the members' own records, and the series may have further members that aren't given here. A pair of members is compared in the methods that have both. The methods disagree on it if two put it in opposite orders, each by more than any stated margin, and it's otherwise too close to tell if one is within that margin. Signs are counted likewise. A percentage is null where the mean size is within the margin. Agreement between methods doesn't show that they're right.", "quantities": [{"quantity": "the largest rise on the whole way from the reactants to the products, any desorption included, in eV", "methods_and_checks": [{"for": ["at two bonded surface atoms (Ge–F and Ge–H)"], "about": "Plane-wave PAW DFT on slabs in the DFT code, with no zero-point terms. A learned potential proposed the structures, r²SCAN+rVV10 converged them, and any other method is a single point on those. This sort of step missed our check against measurements. Against 6 measured barriers to the desorption of H₂ from Si, Ge and diamond, and of HCl and HBr from Ge, with zero-point terms added and the lowest of our mechanisms for each, r²SCAN+rVV10 was off by 0.33 eV on average (15% of their mean size), and too high in 4. On the same structures the error was 0.34 eV (15%) in HSE06-D3(BJ), 0.43 eV (19%) in rev-vdW-DF2, 0.49 eV (21%) in RPBE. Of 8 differences over 0.3 eV between those cases, r²SCAN+rVV10 had the right sign in 8, and was off by 0.63 eV (39%) on average. Most of the references rest on desorption peaks with an assumed prefactor, and are uncertain by about 15%. The largest misses, on diamond, are each for one mechanism. RPBE has no dispersion term, so can put a state that dispersion binds, as it does a large adsorbed molecule, far too high. The methods' agreement is therefore also counted without it. A value “on a cluster” is a hybrid's on the slab, corrected to the named method on a cluster that is cut from it, and so isn't independent of that hybrid's."}, {"for": ["at two top atoms that face each other across a trough (Ge–F and Ge–H)"], "about": "Plane-wave PAW DFT on slabs in the DFT code, with no zero-point terms. A learned potential proposed the structures, r²SCAN+rVV10 converged them, and any other method is a single point on those. This sort of step missed our check against measurements. Against 6 measured barriers to the desorption of H₂ from Si, Ge and diamond, and of HCl and HBr from Ge, with zero-point terms added and the lowest of our mechanisms for each, r²SCAN+rVV10 was off by 0.33 eV on average (15% of their mean size), and too high in 4. On the same structures the error was 0.34 eV (15%) in HSE06-D3(BJ), 0.43 eV (19%) in rev-vdW-DF2, 0.49 eV (21%) in RPBE. Of 8 differences over 0.3 eV between those cases, r²SCAN+rVV10 had the right sign in 8, and was off by 0.63 eV (39%) on average. Most of the references rest on desorption peaks with an assumed prefactor, and are uncertain by about 15%. The largest misses, on diamond, are each for one mechanism. RPBE has no dispersion term, so can put a state that dispersion binds, as it does a large adsorbed molecule, far too high. The methods' agreement is therefore also counted without it."}], "members": [{"member": "at two bonded surface atoms (Ge–F and Ge–H)", "r²SCAN+rVV10": 2.09, "CCSD(T) on a cluster": 2.31, "HSE06-D3(BJ)": 2.16, "rev-vdW-DF2": 1.88, "RPBE": 1.97, "ωB97M-V on a cluster": 2.28}, {"member": "at two top atoms that face each other across a trough (Ge–F and Ge–H)", "note": "No saddle was found.", "r²SCAN+rVV10": 2.09, "HSE06-D3(BJ)": 1.99, "rev-vdW-DF2": 1.85, "RPBE": 1.61}], "agreement": {"margin": 0.03, "all methods but CCSD(T) on a cluster and RPBE and ωB97M-V on a cluster": {"on_each_member's_sign": {"agree": 2, "disagree": 0}, "on_each_pair's_order": {"agree": 0, "disagree": 0, "too_close_to_tell": 1}}, "all methods": {"on_each_member's_sign": {"agree": 2, "disagree": 0}, "on_each_pair's_order": {"agree": 0, "disagree": 0, "too_close_to_tell": 1}}, "HSE06-D3(BJ) against r²SCAN+rVV10": {"on_each_member's_sign": {"agree": 2, "disagree": 0}, "on_each_pair's_order": {"agree": 0, "disagree": 0, "too_close_to_tell": 1}, "mean_difference": -0.015, "mean_absolute_difference_as_percent_of_the_mean_size": 4.1, "mean_absolute_difference_in_changes_between_members_as_percent_of_their_mean_size": null}, "rev-vdW-DF2 against r²SCAN+rVV10": {"on_each_member's_sign": {"agree": 2, "disagree": 0}, "on_each_pair's_order": {"agree": 0, "disagree": 0, "too_close_to_tell": 1}, "mean_difference": -0.225, "mean_absolute_difference_as_percent_of_the_mean_size": 10.8, "mean_absolute_difference_in_changes_between_members_as_percent_of_their_mean_size": null}, "RPBE against r²SCAN+rVV10": {"on_each_member's_sign": {"agree": 2, "disagree": 0}, "on_each_pair's_order": {"agree": 0, "disagree": 0, "too_close_to_tell": 1}, "mean_difference": -0.3, "mean_absolute_difference_as_percent_of_the_mean_size": 14.4, "mean_absolute_difference_in_changes_between_members_as_percent_of_their_mean_size": null}}}, {"quantity": "the reaction energy, in eV", "methods_and_checks": [{"for": ["at two bonded surface atoms (Ge–F and Ge–H)"], "about": "Plane-wave PAW DFT on slabs in the DFT code, with no zero-point terms. A learned potential proposed the structures, r²SCAN+rVV10 converged them, and any other method is a single point on those. This sort of step missed our check against measurements. Against 6 measured barriers to the desorption of H₂ from Si, Ge and diamond, and of HCl and HBr from Ge, with zero-point terms added and the lowest of our mechanisms for each, r²SCAN+rVV10 was off by 0.33 eV on average (15% of their mean size), and too high in 4. On the same structures the error was 0.34 eV (15%) in HSE06-D3(BJ), 0.43 eV (19%) in rev-vdW-DF2, 0.49 eV (21%) in RPBE. Of 8 differences over 0.3 eV between those cases, r²SCAN+rVV10 had the right sign in 8, and was off by 0.63 eV (39%) on average. Most of the references rest on desorption peaks with an assumed prefactor, and are uncertain by about 15%. The largest misses, on diamond, are each for one mechanism. RPBE has no dispersion term, so can put a state that dispersion binds, as it does a large adsorbed molecule, far too high. The methods' agreement is therefore also counted without it. A value “on a cluster” is a hybrid's on the slab, corrected to the named method on a cluster that is cut from it, and so isn't independent of that hybrid's."}, {"for": ["at two top atoms that face each other across a trough (Ge–F and Ge–H)"], "about": "Plane-wave PAW DFT on slabs in the DFT code, with no zero-point terms. A learned potential proposed the structures, r²SCAN+rVV10 converged them, and any other method is a single point on those. This sort of step missed our check against measurements. Against 6 measured barriers to the desorption of H₂ from Si, Ge and diamond, and of HCl and HBr from Ge, with zero-point terms added and the lowest of our mechanisms for each, r²SCAN+rVV10 was off by 0.33 eV on average (15% of their mean size), and too high in 4. On the same structures the error was 0.34 eV (15%) in HSE06-D3(BJ), 0.43 eV (19%) in rev-vdW-DF2, 0.49 eV (21%) in RPBE. Of 8 differences over 0.3 eV between those cases, r²SCAN+rVV10 had the right sign in 8, and was off by 0.63 eV (39%) on average. Most of the references rest on desorption peaks with an assumed prefactor, and are uncertain by about 15%. The largest misses, on diamond, are each for one mechanism. RPBE has no dispersion term, so can put a state that dispersion binds, as it does a large adsorbed molecule, far too high. The methods' agreement is therefore also counted without it."}], "members": [{"member": "at two bonded surface atoms (Ge–F and Ge–H)", "r²SCAN+rVV10": 1.83, "CCSD(T) on a cluster": 1.71, "HSE06-D3(BJ)": 1.66, "rev-vdW-DF2": 1.4, "RPBE": 1.18, "ωB97M-V on a cluster": 1.82}, {"member": "at two top atoms that face each other across a trough (Ge–F and Ge–H)", "r²SCAN+rVV10": 2.09, "HSE06-D3(BJ)": 1.99, "rev-vdW-DF2": 1.85, "RPBE": 1.61}], "agreement": {"margin": 0.03, "all methods but CCSD(T) on a cluster and RPBE and ωB97M-V on a cluster": {"on_each_member's_sign": {"agree": 2, "disagree": 0}, "on_each_pair's_order": {"agree": 1, "disagree": 0}}, "all methods": {"on_each_member's_sign": {"agree": 2, "disagree": 0}, "on_each_pair's_order": {"agree": 1, "disagree": 0}}, "HSE06-D3(BJ) against r²SCAN+rVV10": {"on_each_member's_sign": {"agree": 2, "disagree": 0}, "on_each_pair's_order": {"agree": 1, "disagree": 0}, "mean_difference": -0.135, "mean_absolute_difference_as_percent_of_the_mean_size": 6.9, "mean_absolute_difference_in_changes_between_members_as_percent_of_their_mean_size": 26.9}, "rev-vdW-DF2 against r²SCAN+rVV10": {"on_each_member's_sign": {"agree": 2, "disagree": 0}, "on_each_pair's_order": {"agree": 1, "disagree": 0}, "mean_difference": -0.335, "mean_absolute_difference_as_percent_of_the_mean_size": 17.1, "mean_absolute_difference_in_changes_between_members_as_percent_of_their_mean_size": 73.1}, "RPBE against r²SCAN+rVV10": {"on_each_member's_sign": {"agree": 2, "disagree": 0}, "on_each_pair's_order": {"agree": 1, "disagree": 0}, "mean_difference": -0.565, "mean_absolute_difference_as_percent_of_the_mean_size": 28.8, "mean_absolute_difference_in_changes_between_members_as_percent_of_their_mean_size": 65.4}}}]}